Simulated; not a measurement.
{"formula": "C8H6O3W", "space_group": "P2_1/c", "property": "electric field gradients and quadrupole couplings", "method": {"name": "r²SCAN+rVV10", "program": "dft", "known_error": "In our tests on 74 crystals, 83 quadrupole couplings of various elements lay typically 10% from the measured ones, and within 25% four times in five, though small ones can be far off."}, "notes": ["The gradients are for atoms at rest. Vzz is the tensor's principal value of largest size. A coupling is the size of eQVzz/h, for the isotope's tabulated quadrupole moment Q (Stone, IAEA, INDC(NDS)-0833, 2021). A site's number counts its element's sites in the structure's order.", "Spin–orbit coupling is left out, which can move the gradients at and beside W. In our tests it moved some heavy elements' by next to nothing, and Bi's in Bi₂Se₃ by over half.", "We haven't compared a gradient at W with measurement, so the known error doesn't cover it.", "Our tests had no ²H. Where water or a CH₃, NH₃ or NH₄ group turns, a measured coupling is an average, and can be far smaller.", "The remaining notes are on the crystal's structure and ground state.", "In a crystal of molecules, the gap in r²SCAN+rVV10 was typically 35 to 45% narrower than by G₀W₀ in our tests."], "caution": "Some of these results are doubtful; see the notes after them.", "structure": {"cell": {"a": 6.703, "b": 10.831, "c": 11.747, "beta": 108.69}, "sites": [["W", "4e", 0.0402, 0.2418, 0.2009], ["H", "4e", 0.0178, 0.6586, 0.6991], ["H", "4e", 0.2412, 0.1768, 0.0095], ["H", "4e", 0.2854, 0.0868, 0.5842], ["H", "4e", 0.3375, 0.0306, 0.2053], ["H", "4e", 0.4081, 0.0872, 0.8261], ["H", "4e", 0.445, 0.1763, 0.4008], ["C", "4e", 0.0679, 0.6552, 0.1844], ["C", "4e", 0.1736, 0.6321, 0.874], ["C", "4e", 0.1715, 0.6346, 0.4107], ["C", "4e", 0.2891, 0.2079, 0.1017], ["C", "4e", 0.3136, 0.1675, 0.641], ["C", "4e", 0.3401, 0.1302, 0.2053], ["C", "4e", 0.3787, 0.1675, 0.7686], ["C", "4e", 0.3953, 0.2076, 0.3087], ["O", "4e", 0.1249, 0.6043, 0.1141], ["O", "4e", 0.2951, 0.5554, 0.915], ["O", "4e", 0.2938, 0.5702, 0.4758]], "relaxed_in": "r²SCAN+rVV10", "starting_structure": "a measured one from the Crystallography Open Database"}, "values": {"sites": {"W": {"Vzz_1e21_V_per_m2": 8.14, "asymmetry": 0.46}, "H1": {"Vzz_1e21_V_per_m2": 1.11, "asymmetry": 0.08, "isotope": "2H", "quadrupole_coupling_size_MHz": 0.076, "highest_NQR_line_MHz": 0.059}, "H2": {"Vzz_1e21_V_per_m2": 2.92, "asymmetry": 0.05, "isotope": "2H", "quadrupole_coupling_size_MHz": 0.202, "highest_NQR_line_MHz": 0.154}, "H3": {"Vzz_1e21_V_per_m2": 2.89, "asymmetry": 0.05, "isotope": "2H", "quadrupole_coupling_size_MHz": 0.2, "highest_NQR_line_MHz": 0.152}, "H4": {"Vzz_1e21_V_per_m2": 2.98, "asymmetry": 0.05, "isotope": "2H", "quadrupole_coupling_size_MHz": 0.206, "highest_NQR_line_MHz": 0.157}, "H5": {"Vzz_1e21_V_per_m2": 2.92, "asymmetry": 0.05, "isotope": "2H", "quadrupole_coupling_size_MHz": 0.202, "highest_NQR_line_MHz": 0.154}, "H6": {"Vzz_1e21_V_per_m2": 2.94, "asymmetry": 0.05, "isotope": "2H", "quadrupole_coupling_size_MHz": 0.203, "highest_NQR_line_MHz": 0.155}, "C1": {"Vzz_1e21_V_per_m2": -6.12, "asymmetry": 0.12}, "C2": {"Vzz_1e21_V_per_m2": -6.2, "asymmetry": 0.14}, "C3": {"Vzz_1e21_V_per_m2": -6.09, "asymmetry": 0.1}, "C4": {"Vzz_1e21_V_per_m2": 2.55, "asymmetry": 0.29}, "C5": {"Vzz_1e21_V_per_m2": 2.84, "asymmetry": 0.37}, "C6": {"Vzz_1e21_V_per_m2": 2.26, "asymmetry": 0.35}, "C7": {"Vzz_1e21_V_per_m2": 2.71, "asymmetry": 0.27}, "C8": {"Vzz_1e21_V_per_m2": 2.51, "asymmetry": 0.33}, "O1": {"Vzz_1e21_V_per_m2": -0.53, "asymmetry": 0.57, "Vzz_axis": "at 88° to its shortest bond (to C)", "isotope": "17O", "quadrupole_coupling_size_MHz": 0.329, "highest_NQR_line_MHz": 0.093}, "O2": {"Vzz_1e21_V_per_m2": -0.37, "asymmetry": 0.34, "Vzz_axis": "at 83° to its shortest bond (to C)", "isotope": "17O", "quadrupole_coupling_size_MHz": 0.226, "highest_NQR_line_MHz": 0.066}, "O3": {"Vzz_1e21_V_per_m2": -1.49, "asymmetry": 0.82, "Vzz_axis": "at 90° to its shortest bond (to C)", "isotope": "17O", "quadrupole_coupling_size_MHz": 0.921, "highest_NQR_line_MHz": 0.251}}}, "ground_state": {"method": "r²SCAN+rVV10", "program": "dft", "energy_above_hull_meV_per_atom": 374, "magnetic_order": "none"}, "notes_on_the_results": {"notes": ["By Löwdin's projections, O1's p orbital along the axis of Vzz holds 1.52 electrons, and the two across it 1.53 each on average; O2's p orbital along the axis of Vzz holds 1.52 electrons, and the two across it 1.53 each on average; O3's p orbital along the axis of Vzz holds 1.54 electrons, and the two across it 1.53 each on average. These counts move charge from anions to cations, so they compare only between sites with like neighbours, and to about 0.03 electron. In our tests an imbalance of under 0.2 electron followed the gradient poorly.", "Where the asymmetry is near 1, Vzz's sign and axis say little.", "The remaining notes are on the crystal's structure and ground state.", "Its volume ends 5% smaller than in the measured structure from which it began. The calculation leaves out thermal and zero-point expansion."]}, "run_times": {"this_property": ["r²SCAN+rVV10 single point with electric field gradients (72 atoms, 48 k-points): 21 s on 16 vCPUs (AMD EPYC).", "r²SCAN+rVV10 single point (72 atoms, 48 k-points): 35 s on 16 vCPUs (AMD EPYC).", "Together these used 15 vCPU-minutes."]}}